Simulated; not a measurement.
{"material": "amorphous Si₅₅Ca₃₀Mg₁₅ oxide", "family": "silicate glasses and oxynitrides", "design": {"base": "Si", "second": "Mg", "second_percent": 15, "third": "Ca", "third_percent": 30, "fourth": null, "fourth_percent": 0, "nitrogen": 0}, "nominal_atomic_percent": {"Ca": 11.76, "Mg": 5.88, "O": 60.78, "Si": 21.57}, "method": "One cell of this glass, which learned potentials quenched from the melt and DFT then relaxed. One cell's values scatter about the glass's. Springs kept the hot anions from pairing. So fast a quench leaves more disorder than a real glass has, and the composition may really crystallise or unmix. VASP then calculated the cells in r²SCAN+rVV10 at one k-point, without spin. A cell counts as relaxed if no force is over 0.15 eV/Å. A learned potential proposes how the ions follow a strain or a field, and directions in which it slides are pinned. That can leave one cell's modulus a fifth too high. The moduli are Voigt's averages, an upper bound. Neighbours are counted within 1.32 times the cation's usual distance to its three nearest anions, and their means are over the cations. The mean bond length averages each kind of bond's median. The formation energy is from the elements' crystals and molecules, whose runs had their own cutoff and k-meshes, with no correction. The electrons' responses are plain r²SCAN's. The spectrum is of independent electrons on a finer mesh, with the empty bands raised by HSE06's shift. Tauc's line is fitted where α is 30,000 to 200,000 per cm, and no gap is given where it ends well below the cells' lowest transitions. The index is at 633 nm, from ε∞ in a finite field, with that spectrum's dispersion.", "check_against_measurements": {"summary": "Against measurements on dense films and bulk glasses of oxides and oxynitrides, this method's mean error, and its root-mean-square error in a change, were: density 1% low and 5% (45 cases); Young's modulus 18% low and 21% (29 cases); index 1% high and 3% (34 cases); dielectric constant κ 3% low and 37% (76 cases); Tauc gap 13% low and 23% (31 cases, and 1 with no value). Over amorphous materials of all sorts, they were 1% high and 2% for 50 bond lengths, and 1% high and 13% for 53 coordination numbers. No formation energy or thermal conductivity was compared.", "properties": {"density": {"bar": "met", "least_change_taken_as_resolved": "12%"}, "Young's modulus": {"bar": "missed, with an error in a change of 21% (23% among films), against a bar of 11% and 64% for predicting no change", "least_change_taken_as_resolved": "26%"}, "refractive index": {"bar": "missed, with an error in a change of 4.1% among films, against a bar of 3.5% and 19% for predicting no change", "least_change_taken_as_resolved": "7%"}, "dielectric constant κ": {"bar": "missed, with an error in a change of 37% (45% among films), against a bar of 15% and 90% for predicting no change", "least_change_taken_as_resolved": "45%"}, "Tauc gap": {"bar": "missed, with an error in a change of 23%, against a bar of 9% and 39% for predicting no change", "least_change_taken_as_resolved": "26%"}, "mean bond length": {"bar": "missed, with an error in a change of 2.7% among films, against a bar of 2% and 22% for predicting no change", "least_change_taken_as_resolved": "4%"}, "mean coordination number": {"bar": "missed, with an error in a change of 13% (15% among films), against a bar of 10% and 69% for predicting no change", "least_change_taken_as_resolved": "17%"}}}, "atoms_in_the_cell": {"Ca": 12, "Mg": 6, "O": 62, "Si": 22}, "density_g_per_cm3": 2.723, "youngs_modulus_gpa": 73.387, "mean_coordination": 4.75, "mean_bond_length_angstrom": 1.981, "formation_energy_ev_per_atom": -3.118, "static_dielectric_constant": 7.943, "refractive_index": 1.603, "tauc_gap_ev": 6.202, "bulk_modulus_gpa": 65.554, "shear_modulus_gpa": 27.938, "electronic_dielectric_constant": 2.533, "hse06_gap_between_levels_at_gamma_ev": 5.177, "failures": [], "structure_from_the_learned_potential": {"cubic_cell_side_angstrom": 11.098, "positions_angstrom": {"Ca": [[0.856, 6.225, 9.726], [5.179, 6.387, 2.33], [4.239, 7.848, 9.274], [5.707, 6.754, 6.001], [10.617, 3.799, 6.912], [4.723, 1.687, 7.885], [4.749, 0.559, 0.856], [9.015, 5.092, 4.157], [1.786, 5.662, 4.41], [9.827, 3.591, 0.889], [5.055, 1.161, 4.092], [3.017, 4.119, 0.199]], "Mg": [[8.122, 2.298, 9.225], [6.692, 3.474, 1.76], [10.514, 9.216, 8.486], [10.346, 10.399, 6.147], [9.88, 8.528, 0.181], [2.033, 8.82, 7.1]], "O": [[1.713, 1.419, 4.117], [8.213, 0.522, 9.913], [10.708, 4.891, 2.502], [9.967, 2.937, 9.302], [10.711, 6.05, 5.218], [5.078, 6.164, 7.989], [9.833, 7.585, 9.363], [6.739, 5.343, 1.078], [6.513, 9.14, 6.334], [9.77, 9.575, 1.755], [5.242, 7.795, 0.246], [2.218, 9.919, 4.243], [7.844, 5.647, 9.675], [8.574, 9.231, 4.067], [5.244, 3.901, 2.976], [8.901, 9.974, 7.44], [2.347, 10.763, 10.827], [1.977, 8.266, 0.509], [2.411, 1.465, 6.596], [7.249, 1.849, 4.828], [10.625, 6.701, 0.548], [6.956, 8.282, 2.155], [1.202, 0.038, 2.024], [5.362, 4.538, 10.086], [6.992, 2.401, 7.52], [0.89, 3.978, 10.513], [6.501, 1.519, 2.334], [10.921, 8.392, 6.732], [4.966, 0.219, 6.073], [3.134, 5.743, 9.654], [3.411, 8.09, 2.72], [2.919, 5.897, 1.588], [9.293, 7.034, 2.783], [0.321, 1.588, 0.103], [3.752, 2.905, 4.86], [7.882, 8.06, 10.782], [8.405, 3.194, 2.764], [6.478, 10.158, 0.296], [0.938, 10.496, 7.505], [1.874, 7.077, 6.15], [0.024, 9.672, 10.313], [1.307, 3.708, 5.444], [6.523, 9.887, 8.783], [1.23, 1.852, 8.76], [3.887, 3.649, 8.12], [10.853, 10.526, 4.144], [6.018, 4.012, 5.573], [4.618, 8.946, 4.785], [4.192, 5.64, 4.585], [8.618, 3.846, 5.954], [4.253, 10.646, 2.775], [0.931, 7.212, 2.714], [7.587, 3.354, 10.913], [7.577, 7.675, 8.067], [10.797, 1.373, 6.553], [2.875, 1.904, 0.906], [2.03, 8.528, 9.118], [5.534, 0.942, 9.896], [3.999, 9.1, 7.294], [7.213, 6.796, 4.248], [0.092, 5.823, 7.733], [8.897, 0.612, 3.127]], "Si": [[0.273, 6.834, 6.476], [1.577, 9.352, 10.429], [1.02, 1.003, 7.38], [1.237, 11.064, 3.626], [0.328, 2.606, 9.869], [10.676, 6.443, 2.113], [2.285, 7.349, 1.786], [6.775, 11.005, 9.967], [6.587, 8.551, 0.583], [8.309, 7.168, 9.424], [2.216, 2.443, 5.295], [3.64, 9.434, 3.592], [9.515, 10.221, 3.139], [7.274, 3.013, 6.067], [4.976, 9.738, 6.207], [7.493, 9.261, 7.628], [1.677, 0.857, 0.691], [8.005, 7.862, 3.354], [6.862, 4.799, 10.663], [4.321, 5.003, 8.8], [4.787, 4.165, 4.49], [7.818, 1.769, 3.272]]}}, "structure_relaxed_by_dft": {"cubic_cell_side_angstrom": 11.09, "positions_angstrom": {"Ca": [[0.853, 6.217, 9.722], [5.176, 6.382, 2.342], [4.228, 7.823, 9.264], [5.705, 6.75, 5.994], [10.633, 3.803, 6.921], [4.718, 1.685, 7.881], [4.748, 0.571, 0.864], [9.005, 5.085, 4.167], [1.793, 5.668, 4.418], [9.828, 3.614, 0.892], [5.063, 1.162, 4.095], [3.021, 4.125, 0.225]], "Mg": [[8.12, 2.294, 9.21], [6.688, 3.479, 1.75], [10.516, 9.225, 8.487], [10.35, 10.389, 6.148], [9.879, 8.517, 0.18], [2.035, 8.817, 7.102]], "O": [[1.709, 1.424, 4.103], [8.21, 0.525, 9.915], [10.712, 4.887, 2.519], [9.965, 2.943, 9.289], [10.7, 6.061, 5.209], [5.065, 6.153, 7.975], [9.836, 7.589, 9.362], [6.719, 5.347, 1.06], [6.51, 9.134, 6.326], [9.774, 9.553, 1.758], [5.226, 7.777, 0.235], [2.212, 9.912, 4.245], [7.838, 5.641, 9.658], [8.555, 9.223, 4.061], [5.239, 3.916, 2.963], [8.899, 9.977, 7.436], [2.358, 10.754, 10.812], [1.977, 8.265, 0.515], [2.412, 1.456, 6.583], [7.257, 1.849, 4.826], [10.626, 6.689, 0.554], [6.937, 8.27, 2.151], [1.207, 0.029, 2.016], [5.359, 4.511, 10.049], [6.979, 2.398, 7.519], [0.891, 3.976, 10.529], [6.491, 1.524, 2.333], [10.907, 8.401, 6.728], [4.963, 0.225, 6.068], [3.129, 5.726, 9.649], [3.416, 8.086, 2.718], [2.909, 5.888, 1.605], [9.274, 7.019, 2.778], [0.319, 1.573, 0.094], [3.75, 2.906, 4.843], [7.871, 8.047, 10.771], [8.397, 3.205, 2.76], [6.463, 10.146, 0.296], [0.947, 10.489, 7.53], [1.872, 7.082, 6.149], [0.026, 9.675, 10.316], [1.311, 3.711, 5.449], [6.526, 9.874, 8.781], [1.242, 1.867, 8.754], [3.853, 3.641, 8.078], [10.842, 10.522, 4.14], [6.023, 4.01, 5.56], [4.611, 8.934, 4.791], [4.187, 5.647, 4.589], [8.627, 3.842, 5.965], [4.253, 10.646, 2.781], [0.928, 7.22, 2.723], [7.591, 3.35, 10.902], [7.586, 7.666, 8.048], [10.797, 1.367, 6.549], [2.872, 1.907, 0.902], [2.02, 8.507, 9.113], [5.522, 0.937, 9.89], [3.998, 9.1, 7.303], [7.196, 6.778, 4.243], [0.092, 5.827, 7.73], [8.892, 0.612, 3.111]], "Si": [[0.266, 6.842, 6.471], [1.579, 9.343, 10.424], [1.028, 1.002, 7.382], [1.233, 11.057, 3.619], [0.331, 2.61, 9.867], [10.67, 6.441, 2.125], [2.283, 7.347, 1.792], [6.77, 10.997, 9.963], [6.573, 8.537, 0.576], [8.311, 7.161, 9.411], [2.22, 2.441, 5.287], [3.639, 9.428, 3.594], [9.506, 10.211, 3.135], [7.276, 3.011, 6.066], [4.972, 9.734, 6.209], [7.493, 9.256, 7.619], [1.678, 0.852, 0.683], [7.988, 7.85, 3.349], [6.851, 4.789, 10.64], [4.305, 4.983, 8.775], [4.785, 4.169, 4.484], [7.817, 1.774, 3.263]]}}, "run_times": ["melt and quench on the learned potential PET-MAD-S 1.6 (with VASP's single points, to correct its pressure), 6 runs (102 atoms): 8,288 to 9,373 s each on 4 vCPUs (AMD EPYC).", "r²SCAN+rVV10 relaxation in VASP, 6 runs (102 atoms): 305 to 714 s each on 16 vCPUs (AMD EPYC, Intel Xeon).", "r²SCAN response to a field in VASP, 4 runs (102 atoms): 873 to 1,743 s each on 16 vCPUs (AMD EPYC, Intel Xeon).", "r²SCAN+rVV10 force constants in VASP, 4 runs (102 atoms): 636 to 1,038 s each on 16 vCPUs (AMD EPYC).", "r²SCAN+rVV10 elastic constants in VASP, 6 runs (102 atoms): 968 to 1,094 s each on 16 vCPUs (AMD EPYC, Intel Xeon).", "HSE06 levels in VASP, 4 runs (102 atoms): 175 to 229 s each on 16 vCPUs (AMD EPYC).", "r²SCAN optical spectrum in VASP, 4 runs (102 atoms): 714 to 1,046 s each on 16 vCPUs (AMD EPYC)."]}